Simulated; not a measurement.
{"material": "amorphous SiO₂/largely crystalline HfO₂ with an oxide layer of 50% Sm and 50% Sr", "family": "dipole layers between amorphous silica and largely crystalline hafnia", "design": {"dopant": "Sm", "codopant": "Sr", "share": 50}, "added_cations_1e14_per_cm2": {"Sm": 3.63, "Sr": 3.63}, "method": "Learned potentials made this structure. NEP89 quenched the two films, and PET-MAD relaxed them, and then, with every mass set to 25 u, melted the middle of the stack at 5000 K, held it at 3200 K for 4.5 ps, cooled it to 1400 K in 9 ps and then to 100 K, and relaxed it. r²SCAN in our DFT code at 500 eV (PAW, Γ point, dipole correction) then relaxed it for up to 12 steps, towards 0.12 eV/Å. Atoms tagged 0 stayed where the potentials put them, and those tagged 2 moved as one body. The undoped stacks' and crystalline oxides' values were calculated beforehand in our DFT code, with the same PAW files. A threshold shift is the vacuum step of a blank, which is the same stack with a layer of HfO₂, less this stack's. The learned potential is poor for open 4f shells, so it melted Y in place of Sm, and only the DFT relaxation tells the two apart. There Sm is trivalent, with its 4f electrons held in the core, so their levels are left out of the gap.", "check_against_measurements": "This method missed its check: for six elements, differences between mean shifts were 0.32 V off, where 0.25 was allowed and predicting no change gives 0.44. That supports a large change's direction, and not its size. The other quantities are unchecked. No measured shift was compared for Sm. Measured with Sr alone, in other stacks: the most negative of five caps of unknown dose (Kirsch et al., Applied Physics Letters, 2008), whose shifts were 0.25 to 0.6 V in size (Sivasubramani et al., VLSI Symposium 2007).", "limits": "There is no silicon channel, gate metal or fixed charge, and the layer was put at the interface by hand. The potentials have no explicit long-range electrostatics. PET-MAD's energies favour large dipoles more than r²SCAN's do, so it probably exaggerates differences between layers. The slab's free faces can set its gap. The melt's height is fixed by an assumed volume for each oxide, which the added thickness mostly repeats.", "note": "This is one small glass. Its step scatters from glass to glass by 0.6 to 1.2 V, depending on the layer, so only the mean of many is a prediction. A state's shares are as our DFT code divides it among the atoms, and another division would give other shares.", "caution": "Some of these results are doubtful; see the notes after them.", "zero_of_the_shifts": "The blank only adds HfO₂ to HfO₂, which should shift nothing, yet its vacuum step lies 0.26 ± 0.05 V from that of the stack with no layer, for an unknown cause. So the zero of these shifts is unsure by about that much, and those from the blank were mostly more negative than the measured ones.", "threshold_shift_of_all_cells_V": {"mean": -0.923, "standard_error": 0.067, "cells": 128, "mean_from_the_stack_with_no_layer": -0.659}, "r2SCAN": {"vacuum_step_hafnia_less_silica_eV": 1.762, "slab_gap_eV": 2.224, "highest_filled_state_shares": {"O": 0.96, "Si": 0.0, "Hf": 0.04, "Sm": 0.0, "Sr": 0.0}, "lowest_empty_state_shares": {"O": 0.67, "Si": 0.32, "Hf": 0.0, "Sm": 0.0, "Sr": 0.01}, "threshold_shift_V": -2.737, "largest_force_left_eV_per_angstrom": 0.095, "dopants": {"Sm": {"effective_coordination_number": 6.06, "oxygen_bond_angstrom": 2.346, "share_of_its_oxygens_on_Si": 0.42, "share_of_its_oxygens_on_Hf": 0.68}, "Sr": {"effective_coordination_number": 4.78, "oxygen_bond_angstrom": 2.504, "share_of_its_oxygens_on_Si": 0.53, "share_of_its_oxygens_on_Hf": 0.53}}, "Si_O_Si_bridges": 43, "oxygens_on_one_Si": 10, "O_O_bonds": 0}, "structure_from_the_learned_potentials": {"cell_angstrom": [10.5, 10.5, 29.0], "elements": "O O O O O O Si O Si Si Si O O O O O Si Si Si O O O O O O Si Si Si O O O Si O O O O Si O O O O Si O O O O Si Si O O Si Si O O Si O O O O O Si Si Si Si O O O Si O O O Si O O Hf O O Hf O Hf O O O Hf O Hf O O O O Hf O Hf Hf Hf Hf O O O O O O Hf O O O Hf O Hf O O O O Hf O O Hf Hf O O O Hf O O Hf O Hf O O O Hf Hf O O O Hf Hf O O O O Hf O O O Sm O Sr O O O O Sr O O Sr Sm O Sr Sm O Sm", "tags": "101110011011010001010010011000100001011110010000100011110011111001010101211122122221221112212111211211222111121122221212211221122111221221112221111111111111111111", "positions_angstrom": [[7.979, 2.605, 9.678], [5.072, 6.774, 6.325], [5.113, 6.628, 9.939], [7.471, 4.412, 11.344], [5.998, 0.245, 15.621], [7.881, 7.636, 5.988], [1.552, 8.604, 6.33], [6.386, 8.682, 10.918], [4.555, 5.191, 9.461], [4.148, 9.952, 6.163], [7.219, 9.932, 14.995], [3.603, 4.474, 10.56], [2.979, 3.093, 6.232], [3.662, 2.409, 12.29], [3.766, 5.393, 8.055], [9.77, 1.144, 8.42], [4.413, 2.364, 6.464], [5.956, 9.207, 12.455], [8.202, 1.289, 8.824], [5.836, 4.174, 9.28], [1.189, 4.68, 7.814], [5.832, 3.13, 6.156], [9.664, 0.791, 11.522], [2.469, 7.542, 7.195], [9.342, 5.638, 5.267], [0.174, 7.292, 11.27], [4.567, 1.337, 11.486], [9.357, 4.074, 5.714], [6.7, 7.83, 8.18], [0.802, 9.751, 7.194], [0.83, 6.69, 9.855], [0.252, 5.694, 8.675], [4.373, 0.968, 5.616], [9.897, 6.681, 7.675], [2.63, 5.498, 5.732], [7.763, 6.57, 10.017], [3.447, 0.871, 8.617], [5.908, 2.233, 11.16], [0.475, 9.958, 9.796], [4.069, 4.904, 13.216], [9.578, 6.128, 11.816], [7.42, 2.819, 6.436], [1.883, 1.278, 8.434], [0.936, 0.717, 16.644], [0.444, 3.66, 5.626], [4.423, 2.023, 8.052], [1.805, 4.212, 6.357], [0.62, 0.262, 8.433], [7.227, 9.93, 13.307], [3.784, 10.035, 7.756], [9.432, 7.019, 6.134], [6.34, 7.835, 6.602], [4.96, 0.015, 12.267], [9.681, 4.782, 9.598], [6.477, 7.515, 9.784], [0.502, 2.746, 14.411], [8.34, 2.939, 5.028], [7.462, 1.465, 7.369], [1.068, 7.554, 12.526], [3.736, 0.819, 10.187], [3.334, 4.036, 12.136], [8.616, 5.429, 10.735], [0.483, 3.933, 13.287], [3.541, 6.37, 6.78], [8.438, 3.956, 7.112], [8.15, 10.376, 9.657], [2.795, 9.296, 5.458], [6.716, 3.357, 10.354], [5.598, 9.187, 6.038], [7.947, 8.502, 15.368], [0.24, 7.899, 5.591], [9.51, 10.005, 10.601], [7.799, 3.058, 21.954], [3.41, 6.692, 18.036], [2.539, 6.552, 19.831], [8.668, 5.075, 20.202], [7.798, 10.059, 21.955], [3.96, 1.304, 22.452], [9.301, 1.062, 20.19], [1.295, 6.553, 23.547], [7.842, 1.306, 23.912], [10.327, 6.555, 22.153], [10.326, 3.055, 22.155], [5.302, 4.381, 17.527], [2.589, 4.804, 23.923], [1.295, 3.053, 23.547], [9.487, 2.697, 17.492], [3.925, 9.787, 18.171], [0.796, 3.09, 19.4], [7.842, 4.806, 23.91], [6.549, 3.053, 23.541], [0.752, 5.826, 19.476], [9.212, 4.804, 22.439], [2.783, 2.882, 19.806], [10.202, 9.881, 16.016], [8.013, 10.069, 19.605], [0.149, 1.304, 23.967], [0.302, 7.988, 16.113], [8.444, 0.446, 15.559], [5.402, 1.303, 23.972], [5.54, 5.528, 15.895], [8.994, 8.216, 20.241], [1.295, 10.053, 23.547], [0.148, 4.805, 23.969], [2.548, 6.557, 21.965], [7.168, 3.785, 17.67], [9.897, 4.366, 18.849], [0.357, 5.278, 14.168], [4.893, 8.049, 18.341], [10.325, 10.053, 22.156], [8.219, 5.863, 14.935], [5.417, 2.791, 16.129], [5.073, 10.054, 22.16], [6.549, 6.553, 23.54], [2.59, 1.307, 23.924], [5.402, 8.303, 23.972], [7.175, 1.936, 16.656], [9.212, 1.304, 22.44], [10.238, 9.827, 14.059], [2.547, 3.058, 21.964], [7.8, 6.558, 21.954], [7.492, 6.765, 19.849], [1.868, 0.974, 19.034], [2.59, 8.306, 23.921], [3.961, 8.303, 22.45], [6.499, 8.597, 19.555], [10.495, 1.266, 18.498], [5.402, 4.804, 23.972], [7.841, 8.305, 23.909], [3.719, 3.217, 18.092], [7.128, 6.851, 16.33], [2.833, 9.944, 19.835], [0.148, 8.302, 23.969], [5.073, 3.054, 22.16], [5.534, 8.058, 16.476], [6.549, 10.052, 23.542], [9.213, 8.304, 22.439], [10.142, 5.429, 17.248], [3.871, 1.284, 20.403], [3.904, 8.162, 20.338], [5.074, 6.553, 22.158], [3.96, 4.803, 22.451], [2.547, 10.06, 21.965], [3.509, 4.78, 20.316], [1.505, 8.468, 19.464], [9.366, 1.381, 13.61], [9.761, 3.409, 12.356], [3.854, 6.98, 14.751], [5.324, 8.068, 13.331], [9.538, 9.88, 18.096], [1.702, 4.015, 12.18], [8.019, 2.788, 14.861], [6.286, 4.194, 14.047], [7.124, 0.743, 18.283], [9.513, 8.483, 11.107], [3.653, 1.127, 16.66], [9.54, 4.155, 15.682], [8.243, 7.063, 17.966], [0.367, 2.701, 10.43], [9.944, 7.355, 14.16], [5.943, 6.098, 18.668], [10.379, 7.565, 18.304]]}, "structure_after_r2SCAN": {"cell_angstrom": [10.5, 10.5, 29.0], "elements": "O O O O O O Si O Si Si Si O O O O O Si Si Si O O O O O O Si Si Si O O O Si O O O O Si O O O O Si O O O O Si Si O O Si Si O O Si O O O O O Si Si Si Si O O O Si O O O Si O O Hf O O Hf O Hf O O O Hf O Hf O O O O Hf O Hf Hf Hf Hf O O O O O O Hf O O O Hf O Hf O O O O Hf O O Hf Hf O O O Hf O O Hf O Hf O O O Hf Hf O O O Hf Hf O O O O Hf O O O Sm O Sr O O O O Sr O O Sr Sm O Sr Sm O Sm", "tags": "101110011011010001010010011000100001011110010000100011110011111001010101211122122221221112212111211211222111121122221212211221122111221221112221111111111111111111", "positions_angstrom": [[8.0, 2.614, 9.652], [5.072, 6.774, 6.325], [5.12, 6.606, 9.92], [7.47, 4.377, 11.33], [5.999, -0.053, 15.709], [7.881, 7.636, 5.988], [1.552, 8.604, 6.33], [6.437, 8.611, 10.946], [4.565, 5.167, 9.464], [4.148, 9.952, 6.163], [7.229, 9.636, 15.104], [3.638, 4.424, 10.556], [2.979, 3.093, 6.232], [3.724, 2.331, 12.265], [3.766, 5.393, 8.055], [9.77, 1.144, 8.42], [4.413, 2.364, 6.464], [5.967, 9.099, 12.504], [8.202, 1.289, 8.824], [5.851, 4.16, 9.24], [1.189, 4.68, 7.814], [5.832, 3.13, 6.156], [9.589, 0.722, 11.484], [2.469, 7.542, 7.195], [9.342, 5.638, 5.267], [0.172, 7.261, 11.255], [4.615, 1.259, 11.464], [9.357, 4.074, 5.714], [6.7, 7.83, 8.18], [0.802, 9.751, 7.194], [0.842, 6.676, 9.833], [0.252, 5.694, 8.675], [4.373, 0.968, 5.616], [9.897, 6.681, 7.675], [2.63, 5.498, 5.732], [7.768, 6.501, 9.963], [3.447, 0.871, 8.617], [5.926, 2.158, 11.048], [0.469, 9.948, 9.78], [4.136, 4.785, 13.224], [9.575, 6.095, 11.798], [7.42, 2.819, 6.436], [1.883, 1.278, 8.434], [0.978, 0.513, 16.681], [0.444, 3.66, 5.626], [4.423, 2.023, 8.052], [1.805, 4.212, 6.357], [0.62, 0.262, 8.433], [7.249, 9.712, 13.397], [3.784, 10.035, 7.756], [9.432, 7.019, 6.134], [6.34, 7.835, 6.602], [5.066, -0.031, 12.25], [9.691, 4.76, 9.575], [6.495, 7.476, 9.792], [0.599, 2.545, 14.342], [8.34, 2.939, 5.028], [7.462, 1.465, 7.369], [1.084, 7.523, 12.482], [3.759, 0.743, 10.172], [3.374, 3.956, 12.137], [8.621, 5.385, 10.726], [0.538, 3.796, 13.299], [3.541, 6.37, 6.78], [8.438, 3.956, 7.112], [8.129, 10.342, 9.584], [2.795, 9.296, 5.458], [6.719, 3.342, 10.33], [5.598, 9.187, 6.038], [7.937, 8.187, 15.415], [0.24, 7.899, 5.591], [9.475, 9.951, 10.55], [7.935, 2.748, 22.074], [3.525, 6.385, 18.15], [2.707, 6.231, 19.984], [8.794, 4.788, 20.281], [7.934, 9.749, 22.075], [4.096, 0.994, 22.572], [9.425, 0.743, 20.311], [1.431, 6.243, 23.667], [7.979, 0.996, 24.032], [10.463, 6.245, 22.273], [10.462, 2.745, 22.275], [5.325, 4.103, 17.644], [2.726, 4.494, 24.043], [1.431, 2.743, 23.667], [9.588, 2.434, 17.669], [4.0, 9.469, 18.26], [0.917, 2.742, 19.574], [7.978, 4.496, 24.03], [6.686, 2.743, 23.661], [0.939, 5.479, 19.641], [9.348, 4.494, 22.559], [2.901, 2.573, 19.952], [10.252, 9.653, 16.147], [8.114, 9.77, 19.745], [0.285, 0.994, 24.088], [0.426, 7.788, 16.162], [8.452, 0.128, 15.696], [5.539, 0.993, 24.093], [5.548, 5.24, 15.994], [9.101, 7.919, 20.335], [1.432, 9.743, 23.668], [0.284, 4.495, 24.089], [2.685, 6.247, 22.086], [7.189, 3.478, 17.736], [10.082, 4.078, 19.006], [0.476, 5.114, 14.205], [4.998, 7.771, 18.465], [10.461, 9.744, 22.276], [8.232, 5.567, 15.055], [5.42, 2.498, 16.232], [5.209, 9.744, 22.28], [6.685, 6.243, 23.661], [2.726, 0.997, 24.044], [5.538, 7.993, 24.092], [7.178, 1.632, 16.786], [9.349, 0.994, 22.56], [10.252, 9.586, 14.152], [2.684, 2.748, 22.084], [7.936, 6.248, 22.074], [7.618, 6.471, 19.963], [1.996, 0.641, 19.08], [2.726, 7.996, 24.041], [4.098, 7.994, 22.57], [6.62, 8.297, 19.651], [10.598, 0.99, 18.65], [5.538, 4.494, 24.092], [7.978, 7.995, 24.029], [3.756, 2.926, 18.197], [7.172, 6.534, 16.484], [2.961, 9.649, 19.97], [0.284, 7.993, 24.089], [5.21, 2.744, 22.28], [5.606, 7.772, 16.567], [6.686, 9.743, 23.662], [9.349, 7.994, 22.559], [10.325, 5.142, 17.396], [3.991, 0.979, 20.505], [4.069, 7.865, 20.439], [5.21, 6.243, 22.278], [4.096, 4.493, 22.571], [2.684, 9.75, 22.085], [3.695, 4.462, 20.424], [1.655, 8.154, 19.691], [9.39, 1.125, 13.693], [9.771, 3.38, 12.375], [3.945, 6.792, 14.897], [5.224, 7.979, 13.303], [9.636, 9.614, 18.187], [1.743, 3.898, 12.158], [8.03, 2.477, 14.982], [6.262, 3.867, 14.228], [7.22, 0.446, 18.408], [9.498, 8.422, 11.008], [3.631, 0.844, 16.811], [9.632, 3.887, 15.793], [8.353, 6.766, 18.05], [0.316, 2.648, 10.485], [9.943, 7.18, 14.221], [6.088, 5.821, 18.694], [10.55, 7.278, 18.414]]}, "notes_on_the_results": {"known_limit": "Where our DFT code holds a lanthanide's 4f shell in the core, it uses pslibrary's PAW files with an added f projector. That projector was set by agreement with VASP, so a repeat in VASP isn't wholly independent. "}, "run_times": ["melt and quench of 2 cells with the learned potential PET-MAD, 64 runs (162 atoms): 2,085 to 5,682 s each on 4 vCPUs (AMD EPYC, Intel Xeon).", "r²SCAN relaxation in our DFT code, 128 runs (162 atoms): 158 to 825 s each on 16 vCPUs (AMD EPYC, Intel Xeon).", "HSE06 single point in our DFT code, 4 runs (162 atoms): 717 to 1,024 s each on 16 vCPUs (Intel Xeon)."]}